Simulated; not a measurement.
{"formula": "Y2ScN3", "space_group": "P-3m1", "property": "point defect", "of": {"defect": "Sc vacancy"}, "method": {"name": "HSE06 supercell at one k-point, with the atoms held where r²SCAN left them after a search in PBEsol, and corrected for its size", "program": "VASP 6.6.1, with our DFT code for the band gap and the permittivities, and pydefect 0.10.1 for the correction", "known_error": "This sort of defect wasn't checked systematically, but donors' levels deeper than 0.1 eV were 0.3 eV from measured ones on average, and anion vacancies' 0.5 eV."}, "notes": ["Charges from +3 to −3 were calculated, in a supercell of 54 atoms whose images lie 10.1 Å apart. There, at one mean-value k-point, away from Γ, VASP relaxed 28 defect structures with PBEsol, and then, with r²SCAN, the best at each charge that the defect held. A relaxation stops, often at its first step in the second functional, once it is predicted to gain under 4 meV more in the first or 8 meV in the second, and that gain is counted. One that runs out of steps may have up to 50 meV left. The size correction (after Kumagai and Oba) uses a static permittivity of 67 to 70 by axis.", "At a charge of −1 or above, the vacancy's holes can bond the anions around it in many ways. So further starting structures brought those anions together, or moved one towards the empty site. The most promising new structures, if any, were also relaxed in r²SCAN, and count where it finds them clearly lower. A still lower one isn't ruled out.", "Only the nearest neighbours are listed, so longer bonds may be left out."], "caution": "Some of these results are doubtful; see the notes after them.", "values": {"host_band_gap_eV": 0.99}, "structure": {"cell": {"a": 3.373, "c": 8.256}, "sites": [["Y", "2d", "1/3", "2/3", 0.3266], ["Sc", "1a", 0, 0, 0], ["N", "1b", 0, 0, 0.5], ["N", "2d", "1/3", "2/3", 0.8458]], "relaxed_in": "r²SCAN", "starting_structure": "a calculated one from the Open Quantum Materials Database"}, "ground_state": {"method": "r²SCAN", "program": "our DFT code", "energy_above_hull_meV_per_atom": 51, "magnetic_order": "none"}, "notes_on_the_results": {"notes": ["VASP then ran HSE06 on seven of the defect's structures and on the perfect cell, with the atoms held. Those are the states that were stable in r²SCAN or might become so, and the hybrid hasn't tested any other charge. The valence-band top is the perfect cell's highest level, moved by r²SCAN's step from its k-point to the true top, and the gap of 1.0 eV is HSE06's by our DFT code.", "As the Fermi level rises through the gap, the defect's charge seems to go from +3 to −3. (+3/−3) isn't settled: at a charge of +1, a further electron may well be held like the one before it, but this method can't show by how much. The charge of +3 may not be stable at all, since the state at a charge of −1 may lie lower. The charge of −3 may not be stable at all, since the state at a charge of +1 may lie lower.", "Counting from the valence-band top, the study from r²SCAN's energies, in the same gap, has (+3/−3) unsettled at 0.43 eV. Not all of that study's levels are settled.", "At a charge of −3, its 6 nearest N (at first 2.33 Å away) move about 0.2 Å outwards. At a charge of +3, one N atom nearby moves 2.1 Å, and then has 2 N at 1.35 Å.", "At a charge of +3, HSE06 leaves a force of 1.3 eV/Å, net of any in the perfect cell, on an atom, so that state might gain up to some tenths of an eV by relaxing.", "These further numbers aren't settled. By HSE06's own states, at +3, +2, +1, 0, −1, −2 and −3, (−1/−2) lies 1.18 eV inside the valence band, (+3/−3) lies 0.47 eV below the conduction-band bottom and (+2/+1) lies 0.05 eV inside the conduction band. The energy of so spread a hole depends on the cell. At its one k-point, the perfect crystal's highest filled level lies 0.38 eV below the valence-band top, and the hole gains up to 0.18 eV by exchange with itself.", "The study in r²SCAN has these doubts, which the hybrid hasn't tested. With the Fermi level at the conduction-band bottom, Y on Sc's site and a distant vacancy of Y together cost 0.7 eV less, so there this vacancy may turn into such a pair.", "The remaining notes are on the crystal's structure and ground state.", "In r²SCAN, a gap as narrow as this crystal's is often half the real one, or less."]}, "run_times": {"this_property": ["Our DFT code, r²SCAN single point (6 atoms, 144 k-points): 4 s on 4 vCPUs (Intel Xeon 6975P-C).", "Our DFT code, HSE06 single point with band energies (6 atoms, 243 k-points, bands at 1 k-point): 21 s on 16 vCPUs (AMD EPYC).", "Our DFT code, r²SCAN single point with band energies (6 atoms, 243 k-points, bands at 4 k-points): 7 s on 4 vCPUs (Intel Xeon Platinum 8488C).", "Our DFT code, r²SCAN DFPT Γ-point phonons, permittivity and Born charges with their ground state (6 atoms, 243 k-points, 1,125-point k-mesh for the density and further k-points of its own for the field's response): 87 s on 4 vCPUs (AMD EPYC 9R45).", "pydefect, finite-size charge corrections, 41 runs: 1 to 3 s each on 4 vCPUs, summing to 85 s.", "Its runs, timed or not, include those on the perfect crystal, and the semilocal search for the defect's structures."]}}